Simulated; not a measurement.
{"formula": "In2Bi", "space_group": "P6_3/mmc", "property": "surface energy and work function", "of": {"face": "(0 0 0 1)", "termination": "half a plane of In, with InBi at 1.62 Å beneath it as cut"}, "method": {"name": "r²SCAN+rVV10 on a slab", "program": "dft", "known_error": "In our r²SCAN tests, work functions were 0.2 eV too low on average and up to 0.7 (37 faces of 16 crystals), and five elements' mean surface energies within 21% of measurement; compounds' are untested."}, "notes": ["The surface stress is rough: in our test on one face of a metal, it went from 0.8 to 1.9 N/m with the mesh and the thickness.", "The cut leaves half of one plane on each side, and a face that ends in a whole plane can have very different values.", "The cut breaks 19.1 In–Bi (3.25 to 3.56 Å) and 15.3 In–In (3.25 to 3.56 Å) bonds per nm², for the two new faces together.", "The slab is bare and stoichiometric. A learned potential (PET-OMat) chose its cut and starting positions, from which r²SCAN+rVV10 relaxed it, with its middle held. A reconstruction may have been missed, and no other thickness was tried.", "The values leave out spin–orbit coupling."], "caution": "The crystal's structure or ground state is in some doubt; see the notes after the results.", "values": {"surface_energy_J_per_m2": 0.5, "work_function_eV": 4.09, "tensile_surface_stress_averaged_over_directions_N_per_m": 0.6, "outer_atoms_move_out_from_slab_middle_A": {"In": -0.25}}, "structure": {"cell": {"a": 5.494, "c": 6.492}, "sites": [["In", "2a", 0, 0, 0], ["In", "2c", "1/3", "2/3", 0.25], ["Bi", "2d", "1/3", "2/3", 0.75]], "relaxed_in": "r²SCAN+rVV10", "starting_structure": "a calculated one from the Materials Project", "slab": {"atoms": 24, "thickness_A": 13.0, "surface_cell": {"a": 5.49, "b": 9.52, "gamma": 90.0}}}, "ground_state": {"method": "r²SCAN+rVV10", "program": "dft", "energy_above_hull_meV_per_atom": 48, "magnetic_order": "none"}, "notes_on_the_results": {"notes": ["Another cut of this face gives 0.51 J/m², as the mean of its two sides.", "The remaining notes are on the crystal's structure and ground state.", "Only estimates put some other structures of this formula higher, so one may still be lower. They rest on stored DFT results in the DFT code's r²SCAN, shifted by a fit to the scale of the DFT code's r²SCAN+rVV10. Only the shift depends on structures that a learned potential relaxed."]}, "run_times": {"this_property": ["The learned potential PET-OMat, first guess at the structure, which DFT may not use (6 atoms): 8 s on 4 vCPUs (AMD EPYC).", "The learned potential PET-OMat, screening and relaxations of candidate slabs, 3 runs (at most 112 atoms): from 36 s (1 face) to 2.5 min (13 faces) on 16 vCPUs, summing to 3.8 min.", "r²SCAN+rVV10 relaxation in a fixed cell, 2 runs (cell with vacuum): 2.4 min (30 atoms, 24 k-points, 5 steps) and 3.9 min (18 atoms, 42 k-points, 6 steps) on 4 vCPUs (Intel Xeon).", "r²SCAN+rVV10 relaxation in a fixed cell (36 atoms, 24 k-points, cell with vacuum, 9 steps): 1.7 min on 16 vCPUs (AMD EPYC).", "r²SCAN+rVV10 single point, 2 runs (cell with vacuum): 43 s (30 atoms, 54 k-points) and 46 s (36 atoms, 45 k-points) on 16 vCPUs (AMD EPYC).", "r²SCAN+rVV10 single point, 5 runs: from 18 s (6 atoms, 1,296 k-points) to 90 s (12 atoms, 630 k-points) on 4 vCPUs, summing to 4.1 min.", "r²SCAN+rVV10 relaxation in a fixed cell, 2 runs (cell with vacuum): 12 s (12 atoms, 49 k-points, 4 steps) and 46 s (24 atoms, 28 k-points, 5 steps) on 16 vCPUs (AMD EPYC).", "r²SCAN+rVV10 single point, 2 runs (cell with vacuum): 12 s (12 atoms, 100 k-points) and 47 s (24 atoms, 60 k-points) on 16 vCPUs (AMD EPYC).", "r²SCAN+rVV10 single point (6 atoms, 10×10×10 k-mesh): 16 s on 4 vCPUs (AMD EPYC).", "Together these used 3.1 vCPU-hours.", "These runs were for 5 cuts of its faces together."]}}